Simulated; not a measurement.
{"formula": "V3Cr5", "space_group": "Cmmm", "property": "relaxed structure and formation energy", "method": {"name": "r²SCAN", "program": "dft", "known_error": "On magnetic metals in our tests, it missed measured formation enthalpies by 0.08 eV per atom and volumes by 2% on average. Its competing phases and elements may have used any of our builds. Put on one zero, their energies agreed within 0.13 meV per atom in nine of ten, but about one magnetic run in fifty ended in another state."}, "notes": ["A learned potential took the relaxation's first steps, and DFT finished it. No distortion of lower symmetry was looked for, except any that an order of spins or orbitals brings, so the crystal may be unstable against one.", "The hull is built from a list of measured and predicted phases of these elements, in the same method. Most of those were relaxed by a learned potential and then loosely by DFT, which in a few left the potential's cell as it was.", "In our tests the cohesive energies of 22 transition metals missed by 0.4 eV per atom on average, and a compound carries its elements' errors in proportion.", "The states at the Fermi level are averaged over about 0.1 eV.", "A label such as V1 counts that element's sites, in the structure's order.", "The formation energy is relative to bcc V and antiferromagnetic bcc Cr.", "r²SCAN puts the magnetic metals Cr, Fe and Co too low in energy beside many of their compounds, so one that has been made can seem unstable, most of all where that element is among its competing phases. In our tests, the formation energies of CoSb, Co₂P, Zr₂Co, HfCo₂, FeGe, FeSi and Cr₃Si lay about 0.1 to 0.2 eV per atom above measured ones, but those of Pt's alloys with Cr or Fe (CrPt₃, FePt, FePt₃ and Fe₃Pt) lay about as far below.", "r²SCAN can give a metal moments that are too large, or that the real one lacks, and can choose the wrong order."], "caution": "Some of these results are doubtful; see the notes after them.", "structure": {"cell": {"a": 5.902, "b": 8.299, "c": 4.189}, "sites": [["V", "2a", 0, 0, 0], ["V", "4j", 0, 0.247, 0.5], ["Cr", "2b", 0.5, 0, 0], ["Cr", "4e", 0.25, 0.25, 0], ["Cr", "4h", 0.2511, 0, 0.5]], "relaxed_in": "r²SCAN", "before_relaxation": {"source": "a calculated one, made by putting other elements into a structure from the Materials Project or the Crystallography Open Database and relaxing it with the learned potential PET-OMat", "space_group": "Cmmm", "cell": {"a": 5.793, "b": 8.183, "c": 4.097}, "sites": [["V", "2a", 0, 0, 0], ["V", "4j", 0, 0.2501, 0.5], ["Cr", "2b", 0.5, 0, 0], ["Cr", "4e", 0.25, 0.25, 0], ["Cr", "4h", 0.2526, 0, 0.5]]}}, "values": {"formation_energy_eV_per_atom": 0.033, "energy_above_hull_meV_per_atom": 33, "cohesive_energy_eV_per_atom": 3.9, "band_gap_eV": 0.0, "states_at_fermi_level_per_eV_per_atom": 0.87, "unenhanced_sommerfeld_coefficient_mJ_per_K2_per_mol_of_atoms": 2.04, "density_g_per_cm3": 6.68, "volume_Å3_per_atom": 12.83, "magnetic_order": "ferrimagnetic", "kind_of_order_is_decided_in_this_method": true, "net_moment_μB_per_formula_unit": 1.96, "dimensions_of_bonding": 3, "is_polar": false, "nearest_neighbours_Å": {"V–Cr": 2.53, "Cr–Cr": 2.55}, "neighbours": {"V1": "10 Cr (4 at 2.55, 4 at 2.57 and 2 at 2.95 Å) and 4 V at 2.93 Å", "V2": "10 Cr (2 at 2.53, 6 at 2.56 and 2 at 2.97 Å) and 4 V (2 at 2.93 and 2 at 2.95 Å)", "Cr1": "8 Cr (4 at 2.55 and 4 at 2.56 Å) and 6 V (2 at 2.95 and 4 at 2.97 Å)", "Cr2": "6 V (2 at 2.55 and 4 at 2.56 Å) and 8 Cr (2 at 2.55 and 6 at 2.95 Å)", "Cr3": "6 V (2 at 2.53, 2 at 2.56 and 2 at 2.57 Å) and 8 Cr (2 at 2.56 and 6 at 2.94 to 2.96 Å)"}, "lowest_mixture_of_other_formulas": [{"formula": "Cr", "share_of_atoms": 0.625}, {"formula": "V", "share_of_atoms": 0.375}], "energy_above_that_mixture_meV_per_atom": 33}, "notes_on_the_results": {"notes": ["Another structure of this formula, one from OQMD in space group P4/mmm, lies 6 meV per atom below the crystal. That structure has a formation energy of 0.028 eV per atom and 12.8 Å³ per atom, and is listed with 8 atoms in its primitive cell. On its own mesh of k-points, that structure's gap is zero in r²SCAN."]}, "run_times": {"relaxation_and_ground_state": ["The learned potential PET-OMat, first guess at the structure, which DFT may not use (8 atoms): 7 s on 4 vCPUs (AMD EPYC).", "r²SCAN single point, 2 runs (8 atoms, spin-polarised): 37 s (256 k-points, light settings) and 41 s (90 k-points) on 4 vCPUs.", "r²SCAN relaxation, 3 runs (8 atoms): from 17 s (420 k-points, 8 steps) to 47 s (420 k-points, spin-polarised, 8 steps) on 4 vCPUs, summing to 89 s.", "r²SCAN relaxation (8 atoms, 864 k-points, spin-polarised, 6 steps): 20 s on 16 vCPUs (AMD EPYC).", "r²SCAN single point, 54 runs (light settings): from 6 s (8 atoms, 288 k-points) to 84 s (16 atoms, 180 k-points, spin-polarised) on 4 vCPUs, summing to 23 min.", "r²SCAN single point, 9 runs (spin-polarised, light settings): from 7 s (8 atoms, 288 k-points) to 88 s (16 atoms, 180 k-points) on 16 vCPUs, summing to 4.8 min.", "r²SCAN single point, 2 runs (16 atoms, 180 k-points, spin-polarised, light settings): 5 s each on one H100 GPU.", "r²SCAN single point (8 atoms, 864 k-points, spin-polarised): 10 s on 16 vCPUs (AMD EPYC).", "r²SCAN single point (8 atoms, 864 k-points): 18 s on 4 vCPUs (Intel Xeon Platinum 8488C).", "r²SCAN relaxation, 3 runs (16 atoms, 240 k-points): from 31 s (5 steps) to 97 s (spin-polarised, 12 steps) on 16 vCPUs, summing to 3.0 min.", "r²SCAN single point with band energies (8 atoms, 864 k-points, bands at 346 k-points, spin-polarised): 40 s on 4 vCPUs (AMD EPYC 9R45).", "Together these used 4.0 vCPU-hours and 10 s of an H100."]}}